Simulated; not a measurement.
{"formula": "BaLa2GeN4", "space_group": "Cmcm", "property": "electronic permittivity and Born charges", "method": {"name": "HSE06 perturbation theory, with the ions held, on the structure from r²SCAN", "program": "dft", "known_error": "In our tests of HSE06 on 19 crystals without moments, the electronic permittivity was typically 2% from the measured one, and at worst 35% too low."}, "notes": ["The indices and the reflectance, at normal incidence, hold well below the gap and above the vibrations, and the polarisability is by Clausius and Mossotti's relation. A single permittivity is a mean over directions, and the single index and the reflectance follow from the mean electronic permittivity. The principal indices are listed lowest first, and the birefringence is their spread.", "Tensors have x along a and y in the plane of a and b, and a Born tensor is that of the atom at its site's listed position, with a row for each direction of the field. An element's sites are numbered in the structure's order."], "caution": "Some of these results are doubtful; see the notes after them.", "structure": {"cell": {"a": 3.611, "b": 12.745, "c": 12.383}, "sites": [["Ba", "4c", 0, 0.0901, 0.25], ["La", "8f", 0, 0.3695, 0.0412], ["Ge", "4c", 0, 0.8145, 0.25], ["N", "4a", 0, 0, 0], ["N", "4c", 0, 0.4022, 0.25], ["N", "8f", 0, 0.2623, 0.6254]], "relaxed_in": "r²SCAN", "starting_structure": "a calculated one from the Alexandria database"}, "values": {"electronic_permittivity": 6.6, "refractive_index": 2.57, "principal_refractive_indices": [2.524, 2.544, 2.636], "birefringence": 0.112, "reflectance_below_the_gap": 0.193, "electronic_polarisability_Å3_per_formula_unit": 22.1, "electronic_permittivity_tensor": [[6.95, 0, 0], [0, 6.47, 0], [0, 0, 6.37]], "born_charges_e": [{"site": "Ba", "mean": 2.58, "tensor": [[2.35, 0, 0], [0, 3.15, 0], [0, 0, 2.25]]}, {"site": "La", "mean": 4.12, "tensor": [[4.14, 0, 0], [0, 4.14, -0.18], [0, -0.09, 4.08]]}, {"site": "Ge", "mean": 3.09, "tensor": [[4.2, 0, 0], [0, 2.03, 0], [0, 0, 3.04]]}, {"site": "N1", "mean": -3.95, "tensor": [[-4.79, 0, 0], [0, -4.49, 0.8], [0, 0.65, -2.57]]}, {"site": "N2", "mean": -3.32, "tensor": [[-4.23, 0, 0], [0, -2.35, 0], [0, 0, -3.38]]}, {"site": "N3", "mean": -3.32, "tensor": [[-2.9, 0, 0], [0, -3.31, 0.43], [0, 0.49, -3.75]]}]}, "ground_state": {"method": "r²SCAN", "program": "dft", "energy_above_hull_meV_per_atom": 51, "magnetic_order": "none"}, "notes_on_the_results": {"notes": ["Those differ slightly, which adds to the error of any difference between the runs, and can by itself fail a check.", "The field's k-mesh was a little too coarse. So HSE06's response is corrected by two thirds of the change that r²SCAN shows from that mesh to a converged one, since HSE06's electronic permittivity changed by about that share in our tests. Uncorrected, the mean electronic permittivity is 6.51.", "Where the gap without exact exchange is narrow or closed, as it is here, HSE06's electronic permittivity can be far off.", "The structure's stability wasn't tested in HSE06. In r²SCAN a vibration at Γ is imaginary, at 51i cm⁻¹.", "The remaining notes are on the crystal's structure and ground state.", "At its size, the gap in r²SCAN is typically 20 to 40% too narrow, by our tests, and can be under half the real one."]}, "run_times": {"this_property": ["HSE06 single point (16 atoms, 40 k-points): 19 s on 16 vCPUs (Intel Xeon).", "HSE06 DFPT permittivity and Born charges with their ground state (16 atoms, 40 k-points): 3.2 h on 32 vCPUs (Intel Xeon).", "r²SCAN DFPT permittivity and Born charges with their ground state (16 atoms, 40 k-points): 2.1 min on 16 vCPUs (Intel Xeon).", "r²SCAN DFPT permittivity and Born charges with their ground state (16 atoms, 80 k-points, further k-points of its own for the field's response): 45 s on 16 vCPUs (AMD EPYC).", "Together these used 104 vCPU-hours."]}}